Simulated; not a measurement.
{"formula": "KBiGeTe3", "space_group": "P3m1", "property": "spin–orbit splittings at the band edges", "method": {"name": "r²SCAN with spin–orbit coupling", "program": "dft", "known_error": "In our tests on 11 semiconductors with no atom heavier than tellurium, r²SCAN's split-off energies were typically 5% under the measured ones (in Carrier and Wei, arXiv:cond-mat/0403409), while its gaps are usually too narrow, and its spin splittings have had only one test against measurement (Sakano et al., arXiv:1205.3005)."}, "notes": ["The bands, and so the gap, were made self-consistent with spin–orbit coupling, with no atom moved.", "Coordinates of k are in the reciprocal axes of the conventional cell.", "The remaining notes are on the crystal's structure and ground state.", "The ground state's two gaps alone don't show whether spin–orbit coupling has inverted the bands.", "Without spin–orbit coupling, the gap in r²SCAN+rVV10 of a compound of Pb, Bi or Po can be far wider than the real one, as it is in PbTe and Bi₂Te₃.", "With spin–orbit coupling a gap in r²SCAN+rVV10 is usually too narrow, unless the bands are inverted, so it needn't be nearer the real one than the gap without."], "caution": "Some of these results are doubtful; see the notes after them.", "values": {"r²SCAN_gap_without_the_coupling_eV": 1.24, "r²SCAN_gap_with_the_coupling_eV": 0.41, "valence_top_at": "near k = (0.17, 0, 0.42)", "conduction_bottom_at": "Γ", "valence_spin_splitting_meV": 140, "conduction_spin_splitting_meV": 0, "conduction_spin_splitting_coefficient_α_eV_Å": 0.15}, "structure": {"cell": {"a": 4.393, "c": 11.84}, "sites": [["K", "1a", 0, 0, 0], ["Bi", "1b", "1/3", "2/3", 0.3575], ["Ge", "1c", "2/3", "1/3", 0.6764], ["Te", "1a", 0, 0, 0.5131], ["Te", "1b", "1/3", "2/3", 0.7967], ["Te", "1c", "2/3", "1/3", 0.2017]], "relaxed_in": "r²SCAN+rVV10", "starting_structure": "a calculated one, made by putting other elements into a structure from the Materials Project or the Crystallography Open Database and relaxing it with the learned potential PET-OMat"}, "ground_state": {"method": "r²SCAN+rVV10", "program": "dft", "energy_above_hull_meV_per_atom": 35, "magnetic_order": "none"}, "notes_on_the_results": {"notes": ["In so narrow a gap the coupling may have inverted the bands, which this calculation doesn't check.", "Without the coupling, the conduction edge at Γ has three levels within 277 meV. With it, the second pair of levels there lies 1.11 eV higher than the first, and the third 1.40 eV higher. The closest fit to one threefold level has a split-off energy of 1.23 eV. That doesn't count as a value, since without the coupling another level lies 1.21 eV higher, and the coupling here may be strong enough to mingle the two.", "Without the coupling, the valence edge isn't a threefold level that lies clear of the other bands, so it gets no split-off energy.", "Spins at the valence edge: the band's two branches lie 137 meV apart. The edge is a valley away from the k-points at which time reversal makes them meet, so it has no linear coefficient. Of such points the band comes nearest to the edge at Γ, 368 meV lower, near which its branches part by 2αk, with α of 0.63 eV Å across [0 0 1] and next to nothing along it.", "Spins at the conduction edge: the band's two branches lie within 1 meV of each other. Near Γ they part by 2αk, with a linear coefficient α of 0.15 eV Å across [0 0 1] and next to nothing along it. The spins circle round the point at right angles to k, in Rashba's pattern. Their component along any one axis makes up at most 50% of their squared length, with each direction of k weighted by its splitting squared. Rashba's pattern makes up 100% of the spins' squared length, with the same weights."]}, "run_times": {"this_property": ["r²SCAN single point, 2 runs (6 atoms): 9 s (54 k-points) and 17 s (243 k-points) on 4 vCPUs (Intel Xeon).", "r²SCAN single point with band energies, 4 runs (6 atoms, 54 k-points): from 13 s (bands at 15 k-points) to 27 s (bands at 58 k-points) on 4 vCPUs (Intel Xeon), summing to 76 s.", "r²SCAN+SOC single point with band energies (6 atoms, 54 k-points, with a search for the band edges over many further k-points): 38 s on 16 vCPUs (Intel Xeon).", "Together these used 17 vCPU-minutes."]}}